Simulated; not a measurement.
{"formula": "Cs3Sr2USe6", "space_group": "C2/m", "property": "altermagnetism and spin splitting", "method": {"name": "r²SCAN+rVV10", "program": "dft", "known_error": "Its classing of a given order agreed with a second analysis for all 137 antiferromagnets in our tests, so it is as sure as the calculated order and structure."}, "notes": ["These values belong to the calculated collinear order, which may well not be the real one, and another order would have others.", "In the calculated order, spins are opposed in half of the U–U pairs at 7.63 Å and in all at 7.65 Å. The real crystal's pattern can be another.", "The values leave out spin–orbit coupling.", "The remaining notes are on the crystal's structure and ground state.", "A partly filled 5f shell has several states in r²SCAN, and a calculation can end in one that is up to 0.1 eV per atom above the lowest, with another gap and another ranking of the magnetic orders.", "The moments on uranium are the spins alone, without the orbital moment, which opposes the spin and is usually as large or larger. The real moments on uranium, and their order, may be quite different, or they may vanish.", "r²SCAN puts the filled 5f levels of uranium too high and the empty ones too low, so the real gap may be much wider than r²SCAN's.", "With spin–orbit coupling a gap in r²SCAN+rVV10 is usually too narrow, so it needn't be nearer the real one than the gap without.", "r²SCAN+rVV10 can choose the wrong magnetic order, or give one to a crystal that really has none."], "caution": "The crystal's structure or ground state is in some doubt; see the notes after the results.", "structure": {"cell": {"a": 7.648, "b": 13.207, "c": 8.641, "beta": 106.99}, "sites": [["Cs", "2a", 0, 0, 0], ["Cs", "4g", 0, 0.3232, 0], ["Sr", "4h", 0, 0.1656, 0.5], ["U", "2d", 0, 0.5, 0.5], ["Se", "4i", 0.2658, 0, 0.6951], ["Se", "8j", 0.2136, 0.3495, 0.6898]], "relaxed_in": "r²SCAN+rVV10", "starting_structure": "a calculated one from the Alexandria database"}, "values": {"is_altermagnet": false, "largest_spin_moment_within_a_sphere_μB": 1.35}, "ground_state": {"method": "r²SCAN+rVV10", "program": "dft", "energy_above_hull_meV_per_atom": 0, "magnetic_order": "antiferromagnetic"}, "notes_on_the_results": {"notes": ["It isn't an altermagnet, since a translation takes one spin's atoms to the other's, which makes the two spins' bands the same at every k-point. None of the orders that were searched is one.", "The remaining notes are on the crystal's structure and ground state.", "The spins lie 7.6 Å or more apart and hardly couple, so they would be paramagnetic at all but the lowest temperatures.", "The ground state's band edges weren't searched for again with spin–orbit coupling, so its gap with that may be too wide."]}}